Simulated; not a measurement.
{"material": "KNbO₃/Ca₀.₅Pb₀.₅Hf₀.₅Ti₀.₅O₃ on SrTiO₃(001)", "family": "junctions of perovskite oxides", "design": {"substrate": "SrTiO3", "face": "001", "first": "KNbO3", "second": "Ca0.5Pb0.5Hf0.5Ti0.5O3"}, "junction": "KNbO₃/Ca₀.₅Pb₀.₅Hf₀.₅Ti₀.₅O₃ on SrTiO₃(001)", "structure": "perovskite", "substrate": "SrTiO₃", "face": "(001)", "method": {"program": "dft", "version": "0.2.0 for most permittivities and relaxations of superlattices", "settings": "PAW at 520 eV. Each layer is relaxed in r²SCAN as a strained bulk crystal. Its band edges are those of a dielectric-dependent hybrid, which is PBE0 with its share of exact exchange set once to the inverse of the layer's electronic permittivity in r²SCAN. r²SCAN adds the shifts from a finer k-mesh and from spin–orbit coupling. The potentials at the atoms of an r²SCAN superlattice line up the two layers, whose middles are held while the interfaces relax, and the barriers are the mean of its two interfaces'."}, "check_against_measurements": {"summary": "The barrier for holes was compared with five measured junctions (Schafranek et al., 2011; Treske et al., 2015; Baniecki et al., 2017; Kim et al., 2019; Hoffmann et al., 2026), which are too few for a verdict. Two of the five are photoemission values that their authors think 0.3 and 0.4 eV too small, and two more junctions were left out since laboratories disagree. Its mean error was 0.58 eV in a value, more than the measured values' mean size of 0.34 eV, and 0.43 eV in a change between two junctions, which beats predicting no change (0.73 eV) only through one of the five. Two barriers calculated as 1.1 eV were measured as 0.16 and 0.30 eV, and one calculated as −0.54 eV as 0.15 eV. HSE06, which hadn't been chosen beforehand, did better on the same five, with 0.37 eV in a value and 0.16 eV in a change. The barrier for electrons did worse than predicting no change, with a mean error of 1.2 eV on six junctions, whose values were derived from valence offsets and gaps, or from tunnelling fits that their authors call underestimates (Kim et al., 2017 and 2019; Cho et al., 2021). Alloys and the gaps are unchecked.", "properties": {"barrier for holes": {"bar": "missed, with too few cases, an error in a change of 0.43 eV, against a bar of 0.35 and 0.73 for predicting no change, and an error in a value of 0.58 eV, against a bar of 0.17", "least_change_taken_as_resolved": "0.75 eV"}}, "failed": {"barrier for electrons": "an error in a change of 0.83 eV, against a bar of 0.13 and 0.27 for predicting no change"}}, "warnings": "An alloy is one small ordered cell, the interfaces are undoped, and the atoms don't vibrate. Whether a layer could be grown, or would relax its strain, separate or take another structure, is untested. Each bulk layer keeps a centre of inversion, so a ferroelectric is calculated unpolarised. The superlattice's free planes can polarise. In five junctions with a titanate, barring their moves in the plane changed the r²SCAN line-up by up to 0.05 eV. Relaxed in the DFT code's r²SCAN, eleven alloys' lattice constants lay from 0.1% below to 0.8% above the interpolated ones, so an alloy's strains can be out by that much. Two B cations in equal amounts are in rock-salt order, whose gap may be far from a random alloy's. The layers share an AO plane at one interface and a BO₂ plane at the other, and the barriers are the mean of the two. Those planes leave no charge even where the cations' valences differ, so any electron gas is left out.", "definitions": "The barrier for electrons is the second layer's conduction edge less the first's, and that for holes is the first's valence edge less the second's. Of the four methods, the last is the result, and the only one that the check against measurements speaks of. The substrate only sets the lattice in the plane. Strain is positive under tension, against a lattice that in an alloy is interpolated linearly between calculated ones.", "barriers_from_the_first_layer_into_the_second_eV": {"r²SCAN": {"electrons": 1.224, "holes": -1.051}, "HSE06": {"electrons": 1.495, "holes": -1.367}, "dielectric-dependent hybrid": {"electrons": 1.424, "holes": -1.277}, "that hybrid with spin–orbit coupling": {"electrons": 1.435, "holes": -1.278}}, "calculated_alignment": "staggered (type II)", "layers": [{"material": "KNbO₃", "is_an_ordered_model_of_an_alloy": false, "strains_along_the_cell_vectors_in_the_plane_percent": [-2.26, -2.26], "principal_strains_in_the_plane_percent": [-2.26, -2.26], "strain_along_the_growth_percent": 0.91, "mean_bonds_A": {"Nb–O": 1.974}, "mean_B_O_B_angles_degrees": {"in the plane": 179.7, "across the plane": 179.9}, "electronic_permittivity_r2scan": 5.63, "share_of_exact_exchange": 0.178, "orbitals_of_the_edges_r2scan": {"valence": {"O 2p": 0.999}, "conduction": {"Nb 4d": 1.0}}, "gap_eV": {"r²SCAN": 2.002, "HSE06": 2.894, "dielectric-dependent hybrid": 3.028, "that hybrid with spin–orbit coupling": 2.983}, "structure_before_relaxing_A": {"symbols": ["O", "O", "O", "O", "O", "O", "O", "O", "O", "O", "O", "O", "Nb", "Nb", "Nb", "Nb", "K", "K", "K", "K"], "cell": [[5.524, 0.0, 0.0], [0.0, 5.524, 0.0], [0.0, 0.0, 8.102603]], "positions": [[1.2429, 1.5191, -0.202594], [4.0049, 1.2429, 0.202594], [1.5191, 4.2811, -0.202594], [4.2811, 4.0049, 0.202594], [0.276161, 0.0, 2.025651], [2.485839, 2.762, 2.025651], [1.2429, 1.5191, 4.253895], [4.0049, 1.2429, 3.848708], [1.5191, 4.2811, 4.253895], [4.2811, 4.0049, 3.848708], [-0.276161, 0.0, 6.076952], [3.038161, 2.762, 6.076952], [0.0, 0.0, 0.0], [2.762, 2.762, 0.0], [0.0, 0.0, 4.051302], [2.762, 2.762, 4.051302], [2.762, 0.0, 2.025651], [0.0, 2.762, 2.025651], [2.762, 0.0, 6.076952], [0.0, 2.762, 6.076952]]}, "structure_after_relaxing_A": {"symbols": ["O", "O", "O", "O", "O", "O", "O", "O", "O", "O", "O", "O", "Nb", "Nb", "Nb", "Nb", "K", "K", "K", "K"], "cell": [[5.524, 0.0, 0.0], [0.0, 5.524, 0.0], [0.0, 0.0, 8.064634]], "positions": [[1.378053, 1.383935, 8.0637], [4.140053, 1.378065, 0.000934], [1.383947, 4.145935, 8.0637], [4.145947, 4.140065, 0.000934], [0.001094, 0.00026, 2.016159], [2.760906, 2.76226, 2.016159], [1.378053, 1.383935, 4.033251], [4.140053, 1.378065, 4.031383], [1.383947, 4.145935, 4.033251], [4.145947, 4.140065, 4.031383], [5.522906, -0.00026, 6.048476], [2.763094, 2.76174, 6.048476], [0.0, -0.0, 0.0], [2.762, 2.762, 0.0], [0.0, -0.0, 4.032317], [2.762, 2.762, 4.032317], [2.762119, 2.6e-05, 2.016159], [-0.000119, 2.762026, 2.016159], [2.761881, -2.6e-05, 6.048476], [0.000119, 2.761974, 6.048476]]}}, {"material": "Ca₀.₅Pb₀.₅Hf₀.₅Ti₀.₅O₃", "is_an_ordered_model_of_an_alloy": true, "strains_along_the_cell_vectors_in_the_plane_percent": [-1.45, -1.45], "principal_strains_in_the_plane_percent": [-1.45, -1.45], "strain_along_the_growth_percent": 1.58, "mean_bonds_A": {"Hf–O": 2.069, "Ti–O": 1.963}, "mean_B_O_B_angles_degrees": {"in the plane": 155.4, "across the plane": 159.3}, "electronic_permittivity_r2scan": 5.63, "share_of_exact_exchange": 0.178, "orbitals_of_the_edges_r2scan": {"valence": {"O 2p": 0.724, "Pb 6s": 0.27}, "conduction": {"O 2p": 0.018, "Hf 5d": 0.187, "Ti 3d": 0.775, "Pb 6p": 0.019}}, "gap_eV": {"r²SCAN": 2.175, "HSE06": 3.022, "dielectric-dependent hybrid": 3.175, "that hybrid with spin–orbit coupling": 3.14}, "structure_before_relaxing_A": {"symbols": ["O", "O", "O", "O", "O", "O", "O", "O", "O", "O", "O", "O", "Hf", "Ti", "Ti", "Hf", "Ca", "Pb", "Ca", "Pb"], "cell": [[5.524, 0.0, 0.0], [0.0, 5.524, 0.0], [0.0, 0.0, 7.996538]], "positions": [[1.2429, 1.5191, -0.199905], [4.0049, 1.2429, 0.199905], [1.5191, 4.2811, -0.199905], [4.2811, 4.0049, 0.199905], [0.276212, 0.0, 1.999135], [2.485788, 2.762, 1.999135], [1.2429, 1.5191, 4.198174], [4.0049, 1.2429, 3.798364], [1.5191, 4.2811, 4.198174], [4.2811, 4.0049, 3.798364], [-0.276212, 0.0, 5.997404], [3.038212, 2.762, 5.997404], [0.0, 0.0, 0.0], [2.762, 2.762, 0.0], [0.0, 0.0, 3.998269], [2.762, 2.762, 3.998269], [2.762, 0.0, 1.999135], [0.0, 2.762, 1.999135], [2.762, 0.0, 5.997404], [0.0, 2.762, 5.997404]]}, "structure_after_relaxing_A": {"symbols": ["O", "O", "O", "O", "O", "O", "O", "O", "O", "O", "O", "O", "Hf", "Ti", "Ti", "Hf", "Ca", "Pb", "Ca", "Pb"], "cell": [[5.524, 0.0, 0.0], [0.0, 5.524, 0.0], [-0.005156, -0.043269, 8.052426]], "positions": [[1.204085, 1.596517, 7.878128], [3.829125, 1.145521, 0.311072], [1.689719, 4.33521, 7.741354], [4.314759, 3.884215, 0.174298], [0.376013, -0.084988, 2.060221], [2.476652, 2.956914, 1.966653], [1.110274, 1.541047, 4.189576], [3.909892, 1.053836, 3.702372], [1.608952, 4.426896, 4.350054], [4.40857, 3.939684, 3.86285], [5.142831, 0.041719, 5.992205], [3.042193, 2.523817, 6.085773], [-0.0, -0.0, 0.0], [2.762, 2.762, 0.0], [-0.002578, -0.021634, 4.026213], [2.759422, 2.740366, 4.026213], [2.751788, -0.163734, 1.998786], [-0.020123, 2.66444, 2.016371], [2.767056, 0.120465, 6.05364], [0.014967, 2.816292, 6.036055]]}}], "superlattice": {"thicknesses_A": {"Ca₀.₅Pb₀.₅Hf₀.₅Ti₀.₅O₃": 22.1, "KNbO₃": 26.2}, "atoms_held": [1, 3, 6, 8, 11, 14, 17, 20, 23, 26, 29, 31, 34, 36, 39, 42, 45, 48, 51, 53, 56, 59, 63, 66, 70, 73, 76, 79, 82, 85, 89, 92, 95, 98, 102, 105, 108, 111, 115, 118], "structure_before_relaxing_A": {"symbols": ["O", "O", "O", "O", "O", "O", "O", "O", "O", "O", "O", "O", "O", "O", "O", "O", "O", "O", "O", "O", "O", "O", "O", "O", "O", "O", "O", "O", "O", "O", "O", "O", "O", "Hf", "Hf", "Hf", "Ti", "Ti", "Ti", "Ti", "Ti", "Hf", "Hf", "Hf", "Ca", "Ca", "Ca", "Pb", "Pb", "Pb", "Ca", "Ca", "Pb", "Pb", "Pb", "O", "O", "O", "O", "O", "O", "O", "O", "O", "O", "O", "O", "O", "O", "O", "O", "O", "O", "O", "O", "O", "O", "O", "O", "O", "O", "O", "O", "O", "O", "O", "O", "O", "O", "O", "O", "O", "O", "O", "Nb", "Nb", "Nb", "Nb", "Nb", "Nb", "Nb", "Nb", "Nb", "Nb", "Nb", "Nb", "Nb", "K", "K", "K", "K", "K", "K", "K", "K", "K", "K", "K", "K", "K"], "cell": [[5.524, 0.0, 0.0], [0.0, 5.524, 0.0], [-0.014179, -0.11899, 48.354232]], "positions": [[1.195062, 1.520796, 48.179934], [1.204085, 1.596517, 7.878128], [1.198929, 1.553248, 15.930554], [3.823969, 1.102252, 8.363498], [3.818813, 1.058983, 16.415924], [1.680696, 4.259489, 48.04316], [1.689719, 4.33521, 7.741354], [1.684563, 4.291941, 15.79378], [4.309603, 3.840946, 8.226724], [4.304447, 3.797677, 16.27915], [0.376013, 5.439012, 2.060221], [0.370857, 5.395743, 10.112647], [0.365701, 5.352474, 18.165073], [2.476652, 2.956914, 1.966653], [2.471496, 2.913645, 10.019079], [2.46634, 2.870376, 18.071505], [1.110274, 1.541047, 4.189576], [1.105118, 1.497778, 12.242002], [1.099962, 1.454509, 20.294428], [3.909892, 1.053836, 3.702372], [3.904736, 1.010567, 11.754798], [3.89958, 0.967298, 19.807224], [1.608952, 4.426896, 4.350054], [1.603796, 4.383627, 12.40248], [1.59864, 4.340358, 20.454906], [4.40857, 3.939684, 3.86285], [4.403414, 3.896415, 11.915276], [4.398258, 3.853146, 19.967702], [5.142831, 0.041719, 5.992205], [5.137675, -0.00155, 14.044631], [3.042193, 2.523817, 6.085773], [3.037037, 2.480548, 14.138199], [3.031881, 2.437279, 22.190625], [-0.0, -0.0, 0.0], [5.518844, 5.480731, 8.052426], [5.513688, 5.437462, 16.104852], [2.756844, 2.718731, 8.052426], [2.751688, 2.675462, 16.104852], [5.521422, 5.502366, 4.026213], [5.516266, 5.459097, 12.078639], [5.51111, 5.415828, 20.131065], [2.759422, 2.740366, 4.026213], [2.754266, 2.697097, 12.078639], [2.74911, 2.653828, 20.131065], [2.751788, 5.360266, 1.998786], [2.746632, 5.316997, 10.051212], [2.741476, 5.273728, 18.103638], [5.503877, 2.66444, 2.016371], [5.498721, 2.621171, 10.068797], [5.493565, 2.577902, 18.121223], [2.767056, 0.120465, 6.05364], [2.7619, 0.077196, 14.106066], [0.014967, 2.816292, 6.036055], [0.009811, 2.773023, 14.088481], [0.004655, 2.729754, 22.140907], [1.363874, 1.264945, 24.159396], [1.363874, 1.264945, 32.22403], [1.363874, 1.264945, 40.288664], [4.125874, 1.259075, 24.161264], [4.125874, 1.259075, 32.225898], [4.125874, 1.259075, 40.290532], [4.140053, 1.378065, 0.000934], [1.369768, 4.026945, 24.159396], [1.369768, 4.026945, 32.22403], [1.369768, 4.026945, 40.288664], [4.131768, 4.021075, 24.161264], [4.131768, 4.021075, 32.225898], [4.131768, 4.021075, 40.290532], [4.145947, 4.140065, 0.000934], [5.510915, 5.40527, 26.176489], [5.510915, 5.40527, 34.241123], [5.510915, 5.40527, 42.305757], [2.746727, 2.64327, 26.176489], [2.746727, 2.64327, 34.241123], [2.746727, 2.64327, 42.305757], [1.363874, 1.264945, 28.193581], [1.363874, 1.264945, 36.258215], [1.363874, 1.264945, 44.322849], [4.125874, 1.259075, 28.191713], [4.125874, 1.259075, 36.256347], [4.125874, 1.259075, 44.320981], [1.369768, 4.026945, 28.193581], [1.369768, 4.026945, 36.258215], [1.369768, 4.026945, 44.322849], [4.131768, 4.021075, 28.191713], [4.131768, 4.021075, 36.256347], [4.131768, 4.021075, 44.320981], [5.508727, 5.40475, 22.144172], [5.508727, 5.40475, 30.208806], [5.508727, 5.40475, 38.27344], [5.508727, 5.40475, 46.338074], [2.748915, 2.64275, 30.208806], [2.748915, 2.64275, 38.27344], [2.748915, 2.64275, 46.338074], [5.509821, 5.40501, 24.16033], [5.509821, 5.40501, 32.224964], [5.509821, 5.40501, 40.289598], [2.747821, 2.64301, 24.16033], [2.747821, 2.64301, 32.224964], [2.747821, 2.64301, 40.289598], [2.762, 2.762, -0.0], [5.509821, 5.40501, 28.192647], [5.509821, 5.40501, 36.257281], [5.509821, 5.40501, 44.321915], [2.747821, 2.64301, 28.192647], [2.747821, 2.64301, 36.257281], [2.747821, 2.64301, 44.321915], [2.74794, 5.405036, 26.176489], [2.74794, 5.405036, 34.241123], [2.74794, 5.405036, 42.305757], [5.509702, 2.643036, 26.176489], [5.509702, 2.643036, 34.241123], [5.509702, 2.643036, 42.305757], [2.747702, 5.404984, 22.144172], [2.747702, 5.404984, 30.208806], [2.747702, 5.404984, 38.27344], [2.747702, 5.404984, 46.338074], [5.50994, 2.642984, 30.208806], [5.50994, 2.642984, 38.27344], [5.50994, 2.642984, 46.338074]]}, "structure_after_relaxing_A": {"symbols": ["O", "O", "O", "O", "O", "O", "O", "O", "O", "O", "O", "O", "O", "O", "O", "O", "O", "O", "O", "O", "O", "O", "O", "O", "O", "O", "O", "O", "O", "O", "O", "O", "O", "Hf", "Hf", "Hf", "Ti", "Ti", "Ti", "Ti", "Ti", "Hf", "Hf", "Hf", "Ca", "Ca", "Ca", "Pb", "Pb", "Pb", "Ca", "Ca", "Pb", "Pb", "Pb", "O", "O", "O", "O", "O", "O", "O", "O", "O", "O", "O", "O", "O", "O", "O", "O", "O", "O", "O", "O", "O", "O", "O", "O", "O", "O", "O", "O", "O", "O", "O", "O", "O", "O", "O", "O", "O", "O", "O", "Nb", "Nb", "Nb", "Nb", "Nb", "Nb", "Nb", "Nb", "Nb", "Nb", "Nb", "Nb", "Nb", "K", "K", "K", "K", "K", "K", "K", "K", "K", "K", "K", "K", "K"], "cell": [[5.524, 0.0, 0.0], [0.0, 5.524, 0.0], [-0.014179, -0.11899, 48.354232]], "positions": [[1.133791, 1.53881, 48.341441], [1.204085, 1.596517, 7.878128], [1.18066, 1.56224, 15.935213], [3.823969, 1.102252, 8.363498], [3.805229, 1.044927, 16.385594], [1.665243, 4.261566, 48.338266], [1.689719, 4.33521, 7.741354], [1.683911, 4.297834, 15.806424], [4.309603, 3.840946, 8.226724], [4.299115, 3.798106, 16.271727], [0.287321, 5.44933, 2.1041], [0.370857, 5.395743, 10.112647], [0.325112, 5.391758, 18.134755], [2.540609, 2.938439, 2.026491], [2.471496, 2.913645, 10.019079], [2.502543, 2.829123, 18.051873], [1.095651, 1.548869, 4.194818], [1.105118, 1.497778, 12.242002], [1.047641, 1.46568, 20.255929], [3.881666, 1.037966, 3.769079], [3.904736, 1.010567, 11.754798], [3.912717, 0.961923, 19.775799], [1.611555, 4.443472, 4.348355], [1.603796, 4.383627, 12.40248], [1.50678, 4.249892, 20.201629], [4.416069, 3.926369, 3.950276], [4.403414, 3.896415, 11.915276], [4.371323, 3.850858, 20.070883], [5.146621, 0.06064, 6.013922], [5.137675, -0.00155, 14.044631], [3.03758, 2.519744, 6.113096], [3.037037, 2.480548, 14.138199], [2.895741, 2.606361, 22.207176], [-0.012003, -0.015326, 0.03517], [5.518844, 5.480731, 8.052426], [5.5068, 5.432629, 16.068647], [2.756844, 2.718731, 8.052426], [2.758604, 2.660166, 16.101412], [5.48701, 5.508881, 4.058868], [5.516266, 5.459097, 12.078639], [5.553739, 5.39204, 20.038278], [2.749477, 2.748097, 4.059608], [2.754266, 2.697097, 12.078639], [2.745516, 2.5962, 20.121615], [2.676767, 5.375899, 2.073289], [2.746632, 5.316997, 10.051212], [2.735248, 5.235422, 18.073549], [5.504941, 2.677743, 2.068067], [5.498721, 2.621171, 10.068797], [5.502852, 2.562921, 18.121426], [2.766027, 0.123159, 6.061728], [2.7619, 0.077196, 14.106066], [0.00758, 2.811951, 6.052008], [0.009811, 2.773023, 14.088481], [-0.032223, 2.763957, 22.050065], [1.433601, 1.214145, 24.172552], [1.363874, 1.264945, 32.22403], [1.369839, 1.270082, 40.279525], [4.169879, 1.280502, 24.25509], [4.125874, 1.259075, 32.225898], [4.123784, 1.268685, 40.289499], [3.825849, 1.137949, 0.339369], [1.347475, 3.983157, 24.134617], [1.369768, 4.026945, 32.22403], [1.372785, 4.021946, 40.276494], [4.15096, 4.025631, 24.232254], [4.131768, 4.021075, 32.225898], [4.123087, 4.021085, 40.285123], [4.345888, 3.857933, 0.122022], [5.549386, 5.402642, 26.224012], [5.510915, 5.40527, 34.241123], [5.522255, 5.400986, 42.267667], [2.731866, 2.65619, 26.194496], [2.746727, 2.64327, 34.241123], [2.732875, 2.65018, 42.299748], [1.375336, 1.277882, 28.224752], [1.363874, 1.264945, 36.258215], [1.381427, 1.255916, 44.308103], [4.136076, 1.27777, 28.203446], [4.125874, 1.259075, 36.256347], [4.141508, 1.278636, 44.262422], [1.384205, 4.034644, 28.2295], [1.369768, 4.026945, 36.258215], [1.364542, 4.017911, 44.329669], [4.132198, 4.03006, 28.209209], [4.131768, 4.021075, 36.256347], [4.119697, 4.033561, 44.281934], [5.433037, 5.408823, 22.193673], [5.508548, 5.408959, 30.231706], [5.508727, 5.40475, 38.27344], [5.449232, 5.42733, 46.282636], [2.756977, 2.644814, 30.221422], [2.748915, 2.64275, 38.27344], [2.813015, 2.604941, 46.342633], [5.505992, 5.480783, 24.119952], [5.509821, 5.40501, 32.224964], [5.510973, 5.402706, 40.314863], [2.752177, 2.703048, 24.24258], [2.747821, 2.64301, 32.224964], [2.747388, 2.641398, 40.227916], [2.734323, 2.75182, -0.084178], [5.514899, 5.402928, 28.170759], [5.509821, 5.40501, 36.257281], [5.50251, 5.41469, 44.359422], [2.749411, 2.64193, 28.249432], [2.747821, 2.64301, 36.257281], [2.747954, 2.648418, 44.220242], [2.757677, 5.422472, 26.213717], [2.74794, 5.405036, 34.241123], [2.747452, 5.407258, 42.280898], [5.515421, 2.660947, 26.216129], [5.509702, 2.643036, 34.241123], [5.509649, 2.645521, 42.280033], [2.750891, 5.421622, 22.138241], [2.751972, 5.407462, 30.22185], [2.747702, 5.404984, 38.27344], [2.742487, 5.410752, 46.281184], [5.513228, 2.645494, 30.221617], [5.50994, 2.642984, 38.27344], [5.517729, 2.664359, 46.263976]]}}, "run_times": ["r²SCAN relaxation of a strained layer in the DFT code, 4 runs (20 atoms): 18 to 76 s each on 16 vCPUs (AMD EPYC, Intel Xeon).", "r²SCAN bands and permittivity of a strained layer in the DFT code, 2 runs (20 atoms): 97 to 104 s each on 16 vCPUs (AMD EPYC, Intel Xeon).", "r²SCAN, HSE06, dielectric-dependent hybrid and spin–orbit levels of a strained layer in the DFT code, 2 runs (20 atoms): 104 to 380 s each on 16 vCPUs (AMD EPYC, Intel Xeon).", "r²SCAN relaxation of the superlattice (120 atoms): 522 s on 16 vCPUs (Intel Xeon)."]}